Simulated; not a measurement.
{"formula": "La3Ag3Au", "space_group": "Imm2", "property": "plasma frequency and Fermi velocity", "method": {"name": "r²SCAN", "program": "Our DFT code and BoltzTraP2 26.3.1", "known_error": "In our tests on 28 metals, its plasma frequencies missed the measured ones by 13% in the median and were mostly too high, most of all in the magnets Fe and FeSn, at 1.7 and 2.6 times the measured."}, "notes": ["BoltzTraP2 interpolated the bands from 1296 irreducible k-points. The sums over the Fermi surface are at 300 K, without spin–orbit coupling. The plasma frequency is Drude's, unscreened. All electrons are taken to have one mean free path λ, which isn't calculated. Correlations that make electrons heavier are left out.", "These are the figures of the magnetic order that is given, and can change much with that order."], "caution": "The crystal's structure or ground state is in some doubt; see the notes after the results.", "structure": {"cell": {"a": 3.893, "b": 4.686, "c": 20.747}, "sites": [["La", "2a", 0, 0, 0], ["La", "2a", 0, 0, 0.3746], ["La", "2b", 0, 0.5, 0.1805], ["Ag", "2a", 0, 0, 0.5425], ["Ag", "2a", 0, 0, 0.8259], ["Ag", "2b", 0, 0.5, 0.7518], ["Au", "2b", 0, 0.5, 0.6199]], "relaxed_in": "r²SCAN", "starting_structure": "a calculated one from the Alexandria database"}, "values": {"plasma_frequency_eV": 2.96, "rms_fermi_velocity_1e5_m_per_s": 3.3, "resistivity_times_mean_free_path_1e-16_ohm_m2": 20.5, "lowest_plasma_frequency_eV": 2.73, "highest_plasma_frequency_eV": 3.36, "resistivity_times_mean_free_path_along_best_axis_1e-16_ohm_m2": 16.6, "resistivity_times_mean_free_path_along_worst_axis_1e-16_ohm_m2": 23.6, "spin_polarisation_of_current_percent": -22}, "ground_state": {"method": "r²SCAN", "program": "our DFT code", "energy_above_hull_meV_per_atom": 48, "magnetic_order": "ferromagnetic", "kind_of_order_is_decided_in_this_method": false}, "repeats": [{"of": "a sum over the Fermi surface", "report": ["Fermi surface at 300 K, on the structure that our DFT code relaxed, by BoltzTraP2 on VASP's bands in r²SCAN without spin–orbit coupling.", "The plasma frequency is 3.37 eV along b, 2.76 along a and 2.71 along c, with a root mean square of 2.96. The root-mean-square velocity is 3.29 × 10⁵ m/s.", "With one mean free path for all electrons, the resistivity times that path is 16.5 × 10⁻¹⁶ Ω m² along b, 22.9 along c and 23.4 along a, with a harmonic mean of 20.4.", "The mean plasma frequency is 1.84 eV for the majority spin and 2.32 eV for the minority spin, which add in squares. In this sum the two have 0.35 and 0.49 states per eV and atom, with root-mean-square velocities of 3.18 and 3.37 × 10⁵ m/s. With one relaxation time, the current's spin polarisation is 23%, in favour of the minority spin.", "Each run chooses its own uniform k-mesh, which here has 8,575 points, so part of any difference from another run may be the mesh's."], "run_times": {"this_calculation": ["BoltzTraP2, band interpolation and Boltzmann transport, 4 runs (7 atoms, 11 bands): from 5 s (507 irreducible k-points) to 10 s (1,296 irreducible k-points) on 4 vCPUs (AMD EPYC), summing to 30 s."]}}], "notes_on_the_results": {"notes": ["The plasma frequency is 3.36 eV along b, 2.76 along a and 2.73 along c, with a root mean square of 2.96.", "The resistivity times λ is 16.6 × 10⁻¹⁶ Ω m² along b, 22.7 along c and 23.6 along a, with a harmonic mean of 20.5.", "The mean plasma frequency is 1.85 eV for the majority spin and 2.31 eV for the minority spin, which add in squares. In these sums the two spins have 0.34 and 0.49 states per eV and atom, with root-mean-square velocities of 3.21 and 3.37 × 10⁵ m/s. With one relaxation time, the current's spin polarisation is 22%, in favour of the minority spin.", "The remaining notes are on the crystal's structure and ground state.", "The magnetic order is undecided, since a rougher run with opposed spins, which are slight within the atomic spheres, ended near or below parallel spins and wasn't followed up. DFT often gives a metal weak moments that the real one lacks, so this one's may not be real."]}, "run_times": {"this_property": ["Our DFT code, r²SCAN single point with band energies, 8 runs (7 atoms, 480 k-points, spin-polarised): from 36 s (bands at 214 k-points) to 94 s (bands at 320 k-points) on 16 vCPUs (AMD EPYC), summing to 8.8 min.", "BoltzTraP2, band interpolation and Boltzmann transport, 4 runs (7 atoms, 11 bands): from 4 s (76 irreducible k-points) to 12 s (1,296 irreducible k-points) on 4 vCPUs (AMD EPYC), summing to 27 s.", "Together these used 2.4 vCPU-hours."]}}